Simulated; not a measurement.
{"material": "amorphous La₄₉Al₂₃Zr₁₆Sc₁₂ oxide", "nominal_atomic_percent": {"Al": 8.91, "La": 18.99, "O": 61.24, "Sc": 4.65, "Zr": 6.2}, "how_its_cells_were_made": "The learned potential PET-MAD-S 1.6 cooled 6 melts of about 98 atoms (starting temperature 3700 to 4300 K) at 81 to 95 K/ps, with its pressure corrected to DFT's, to 45% of their starting temperature, and then to 300 K in a few ps. VASP, in r²SCAN+rVV10 without spin, then relaxed each glass's atoms and volume at 0 K. Springs kept the hot anions from pairing. So fast a quench leaves more disorder than a real glass has, and the composition may really crystallise or unmix.", "cell": "Number 3 of 6. One cell's values scatter about the glass's.", "atoms_in_the_cell": {"Al": 8, "La": 19, "O": 60, "Sc": 5, "Zr": 6}, "structure": {"method": "A learned potential's quench, last relaxed in r²SCAN+rVV10 by our DFT code.", "cubic_cell_side_angstrom": 11.182, "positions_angstrom": {"Al": [[3.34, 0.05, 8.4], [11.05, 6.13, 7.97], [9.83, 1.99, 1.09], [5.3, 6.91, 9.91], [4.82, 5.42, 6.92], [8.02, 7.56, 3.2], [4.02, 9.0, 10.94], [4.95, 10.97, 6.22]], "La": [[10.39, 3.26, 5.4], [4.13, 10.79, 2.86], [7.22, 3.84, 0.97], [4.41, 5.87, 2.03], [2.02, 5.81, 5.03], [1.9, 10.92, 5.35], [7.98, 6.48, 7.21], [8.05, 10.12, 5.63], [2.65, 8.33, 7.93], [10.37, 8.22, 10.53], [7.15, 9.82, 1.07], [2.15, 3.18, 7.95], [1.26, 0.23, 10.96], [2.04, 2.9, 2.33], [4.42, 2.79, 5.03], [7.52, 2.33, 7.2], [10.48, 5.58, 2.15], [10.69, 0.34, 7.47], [10.33, 10.47, 2.72]], "O": [[4.18, 9.64, 5.27], [8.81, 1.29, 5.37], [8.74, 7.95, 4.76], [0.97, 6.98, 9.06], [4.88, 10.31, 0.7], [5.68, 8.61, 10.17], [6.45, 0.18, 7.04], [3.86, 6.91, 6.51], [5.36, 3.01, 11.01], [6.06, 1.2, 1.9], [6.27, 7.95, 3.26], [8.93, 8.3, 1.83], [8.54, 4.62, 5.9], [10.31, 1.72, 10.43], [5.96, 5.92, 5.53], [3.32, 4.34, 3.63], [3.37, 4.38, 6.41], [9.87, 2.64, 7.86], [10.16, 7.4, 7.1], [3.4, 1.43, 9.49], [0.35, 7.28, 3.55], [2.95, 1.36, 3.88], [3.56, 7.26, 10.13], [0.76, 6.83, 0.71], [0.15, 1.36, 1.83], [3.43, 8.33, 1.3], [0.87, 1.83, 6.2], [3.71, 0.98, 6.73], [9.66, 5.69, 9.01], [1.45, 8.22, 6.0], [7.12, 8.65, 7.27], [2.6, 4.8, 0.95], [5.87, 5.71, 11.05], [8.26, 9.35, 10.2], [8.71, 2.47, 2.51], [8.99, 0.3, 0.94], [0.54, 4.96, 6.83], [1.73, 9.95, 3.2], [10.77, 10.32, 9.65], [5.99, 4.4, 2.75], [5.73, 6.14, 8.4], [10.59, 10.16, 5.33], [6.74, 2.89, 4.83], [3.48, 4.68, 9.26], [0.76, 4.21, 9.67], [6.58, 0.35, 10.14], [0.45, 9.47, 0.98], [8.54, 11.11, 8.13], [5.66, 0.45, 4.61], [3.12, 1.11, 1.07], [2.96, 10.02, 9.97], [8.31, 5.81, 2.95], [7.72, 3.61, 9.54], [8.01, 10.63, 3.32], [3.32, 7.26, 3.65], [9.7, 3.81, 0.56], [1.76, 10.7, 7.78], [5.62, 3.77, 7.43], [4.6, 10.05, 7.94], [0.4, 4.27, 3.63]], "Sc": [[7.18, 4.81, 4.37], [4.82, 7.75, 4.87], [5.56, 4.2, 9.41], [10.78, 8.13, 5.35], [8.99, 0.11, 10.09]], "Zr": [[9.81, 3.69, 9.6], [2.07, 5.63, 10.4], [1.66, 8.2, 2.19], [6.64, 9.99, 8.69], [4.82, 1.13, 11.09], [7.3, 1.38, 3.53]]}}, "density": {"method": "The volume that VASP's r²SCAN+rVV10 gave after the learned potential's quench.", "known_error": "It was 4% from the measured density (root mean square) in 45 oxide glasses and dense films.", "g_per_cm3": 5.45}, "thermal_conductivity": {"method": "Calculated by the harmonic theory of Allen and Feldman, in r²SCAN+rVV10 without spin, by our plane-wave PAW DFT code. That relaxed the cell's atoms again at its volume, to 0.003 eV/Å, and found its force constants by perturbation theory, at 500 eV and Γ. They were interpolated to 4×4×4 wavevectors, with the long-ranged forces of the Born charges. A mode's diffusivity sums its couplings to the others by the heat flux, and we gave that sum's delta function a Gaussian's standard deviation of 1 meV, which is four spacings of the lower half of the modes. The modes have Bose–Einstein statistics, and the structure is frozen at every temperature. Anharmonicity, the long free paths of sound waves, any electrons' heat and a film's interfaces are left out.", "known_error": "It usually reads low, and it failed its check on films. For about 55 bulk oxide glasses at room temperature, it gave a median 0.8 of the measured value, and 0.65 to 1.1 for eight in ten. About a quarter of those were measured as diffusivities, which we multiplied by our own heat capacities. For 19 oxide and nitride films the median was 0.8 too, but that range was 0.5 to 1.6, and it predicted the changes between one laboratory's films no better than assuming none. In–Zn and In–Ga–Zn oxides read 0.45 to 0.75, and no oxide of Hf or Zr could be checked. Other temperatures are nearly unchecked, and the cold values can be much lower still, as Si₃N₄'s was at 100 K.", "at_300_k_w_per_m_k": 0.809, "along_x_y_and_z_at_300_k_w_per_m_k": [0.804, 0.785, 0.838], "by_temperature_w_per_m_k": {"100 K": 0.401, "150 K": 0.562, "200 K": 0.676, "250 K": 0.755, "300 K": 0.809, "400 K": 0.874, "500 K": 0.91, "600 K": 0.93}}, "dielectric_response": {"method": "Perturbation theory in r²SCAN+rVV10 by our DFT code, on a shifted 2×2×2 mesh, with the ions' part from the harmonic modes at Γ. One soft mode can dominate that part in a cell.", "known_error": "These weren't themselves checked against measurements. In 356 oxide cells both constants were a median 2% above those of a method in VASP, whose static constant erred by about 25% against measured oxides. That one was 1.6 to 1.8 times too high for five of nine films with much La or Zr, and only 0.4 to 0.6 of the four highest measured constants, those of Nb₂O₅, SrTa₂O₆, LaLuO₃ and a bismuth borate.", "electronic_dielectric_constant": 4.1, "static_dielectric_constant": 22.6, "mean_born_charges_e": {"Al": 2.83, "La": 4.08, "O": -2.47, "Sc": 3.62, "Zr": 5.01}}, "run_times": ["r²SCAN+rVV10 relaxation, perturbation theory with a field and Allen–Feldman sums in our DFT code (98 atoms): 538 s on 16 vCPUs (AMD EPYC)."]}